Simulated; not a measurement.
{"material": "amorphous Zr₄₅Si₂₉Ti₂₀Mo₆", "nominal_atomic_percent": {"Mo": 6.0, "Si": 29.0, "Ti": 20.0, "Zr": 45.0}, "how_its_cells_were_made": "The learned potential PET-MAD-S 1.6 cooled 6 melts of about 100 atoms (starting temperature 2400 to 2600 K) at 27 to 28 K/ps, with its pressure corrected to DFT's, to 45% of their starting temperature, and then to 300 K in a few ps. VASP, in r²SCAN at one k-point, without spin, then relaxed each glass's atoms and volume at 0 K. So fast a quench leaves more disorder than a real glass has, and the composition may really crystallise or unmix.", "cells": 6, "density": {"method": "The volume that VASP's r²SCAN gave after the learned potential's quench.", "known_error": "Against 31 measured amorphous metals it was 3% high on average, and its root-mean-square error in a change was 9%.", "g_per_cm3": 5.73}, "resistivity": {"method": "Calculated by the Kubo–Greenwood formula, in r²SCAN without spin, by our plane-wave PAW DFT code, at 500 eV on a shifted 3×3×3 mesh. The formula's delta function is broadened to a half-width of 0.1 eV at 1/e of its height. The cells' conductivities are averaged over the axes and then over the cells. The structure is VASP's relaxed one, with no thermal motion, so the temperature enters only by the Fermi function. Spin–orbit coupling, localisation beyond the cell, and a real sample's impurities, voids and surfaces are left out.", "known_error": "It narrowly missed our bar on 93 measured amorphous metals with under 40% of Mn, Fe and Co. It was about 10% low on average, and the root-mean-square error of the logarithm was 26% (32% among films), against 53% for one constant. By a split made afterwards, the 71 that are based on transition metals give 21% against 28%, with 83% of clearly different pairs in the right order, where our bar is 85%. All ten that measure over 300 µΩ cm came out at 0.4 to 0.7 of that. Only one of the 93 held nitrogen, and none was a boride or phosphide of an early transition metal.", "numerical_tests": "In tests on other cells, a 4×4×4 mesh moved seven resistivities by −2 to +7%. In PBEsol, 200 atoms moved three glasses' by about 1%, and raised a better conductor's by 19%. Our own sum on VASP's matrix elements agreed within 3% in three cells, in r²SCAN and PBEsol.", "cautions": ["Some of these results are doubtful; see the notes after them."], "at_300_k_microohm_cm": 201.0, "its_standard_error_over_the_cells": 4.0, "by_cell_microohm_cm": {"1": 203.0, "2": 199.0, "3": 212.0, "4": 211.0, "5": 195.0, "6": 191.0}, "at_other_broadenings_microohm_cm": {"0.05 eV": 211.0, "0.2 eV": 193.0, "0.4 eV": 183.0}, "notes_on_the_results": {"cautions": ["In cells 2, 3, 4 and 5, the program found no broadening at which the conductivity is level at 300 K.", "The ten checked alloys that were calculated at over 200 µΩ cm came out at 0.5 to 1.4 of their measured values, and mostly too low."]}}, "thermal_conductivity": {"method": "The electrons' part is from the same Kubo–Greenwood sums, in r²SCAN without spin, by our plane-wave PAW DFT code. The vibrations' part is by the harmonic theory of Allen and Feldman, in r²SCAN without spin, by our plane-wave PAW DFT code. That relaxed the atoms of cells 1 and 2 again, and found the force constants by perturbation theory, at 500 eV and Γ with the levels smeared by 0.2 eV. They were interpolated to 4×4×4 wavevectors, and the theory's delta function was given a standard deviation of 0.59 to 0.6 meV. The structure is frozen at every temperature. Anharmonicity and the long free paths of sound waves are left out.", "known_error": "It failed our check on 17 totals from laboratories, with a root-mean-square error of the logarithm of 44%, against 42% for a guess from one resistivity for all. Without one paper's three Fe–Sn films, whose values are indirect, those are 27 and 39%. By a split made afterwards, the seven non-magnetic ones, all bulk glasses of Zr or Pd, give 9 and 15%, but are too few to judge by. The electrons' part has the resistivity's error. In five non-magnetic glasses the vibrations' part was 0.4 to 0.8 of what the measured total leaves after the Wiedemann–Franz law. Only room temperature was compared.", "total_at_300_k_w_per_m_k": 4.24, "electrons_part_at_300_k_w_per_m_k": 3.69, "their_lorenz_number_v2_per_k2": 2.48e-08, "vibrations_part_at_300_k_w_per_m_k": 0.55, "total_by_temperature_w_per_m_k": {"100 K": 1.64, "150 K": 2.32, "200 K": 2.97, "250 K": 3.6, "300 K": 4.24, "400 K": 5.51, "500 K": 6.8, "600 K": 8.11}}, "thermopower": {"method": "The same Kubo–Greenwood sums, in r²SCAN without spin, by our plane-wave PAW DFT code.", "known_error": "It isn't converged in the mesh or the broadening, and halving or doubling that flipped its sign in about a third of 270 alloys. In three papers' nine glasses, eight of them based on Ca or Ga, its sign was right, and its root-mean-square error was 4 µV/K, against 6 for guessing zero. It didn't follow their changes with composition.", "at_300_k_microvolt_per_k": 2.2, "its_standard_error_over_the_cells": 0.7, "at_other_broadenings_microvolt_per_k": {"0.05 eV": 1.9, "0.2 eV": 1.4}}, "density_of_states": {"method": "Our sums over the same levels, in r²SCAN without spin, by our plane-wave PAW DFT code, each broadened by exp(−x²/s²) with s = 0.15 eV, and counting both spins.", "known_error": "It wasn't checked against measurements. A measured Sommerfeld coefficient is larger than the bare one, by the electrons' coupling to vibrations and spins.", "at_the_fermi_level_per_ev_and_atom": 0.8, "bare_sommerfeld_coefficient_mj_per_k2_and_mole_of_atoms": 1.9, "by_depth_below_the_fermi_level_per_ev_and_atom": {"0.5 eV": 0.98, "1 eV": 1.02, "1.5 eV": 0.91, "2 eV": 0.76, "2.5 eV": 0.78, "3 eV": 0.66, "3.5 eV": 0.52, "4 eV": 0.47, "4.5 eV": 0.44, "5 eV": 0.13, "5.5 eV": 0.0, "6 eV": 0.0, "6.5 eV": 0.0, "7 eV": 0.06, "7.5 eV": 0.14, "8 eV": 0.42}}, "thermodynamics": {"method": "Our harmonic sums over the modes of cells 1 and 2, in r²SCAN without spin, by our plane-wave PAW DFT code, at constant volume and with no part for electrons or spins.", "known_error": "They weren't checked against measurements. They leave out anharmonicity, expansion, the glass transition and the configurational entropy.", "heat_capacity_j_per_g_k": {"100 K": 0.213, "150 K": 0.283, "200 K": 0.32, "250 K": 0.341, "300 K": 0.354, "400 K": 0.367, "500 K": 0.374, "600 K": 0.378}, "vibrational_entropy_at_300_k_j_per_k_and_mole_of_atoms": 30.3, "zero_point_energy_mev_per_atom": 37.2}, "run_times": ["r²SCAN ground state and Kubo–Greenwood sums in our DFT code, 6 runs (100 atoms): 199 to 273 s each on 16 vCPUs (AMD EPYC).", "r²SCAN relaxation, perturbation theory and Allen–Feldman sums in our DFT code, 2 runs (100 atoms): 723 to 754 s each on 16 vCPUs (AMD EPYC)."]}